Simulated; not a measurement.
{"material": "amorphous Al₆₂Si₃₈ oxynitride with 12% N", "family": "silicate glasses and oxynitrides", "design": {"base": "Si", "second": "Al", "second_percent": 62, "third": null, "third_percent": 0, "fourth": null, "fourth_percent": 0, "nitrogen": 12}, "nominal_atomic_percent": {"Al": 23.9, "N": 7.37, "O": 54.08, "Si": 14.65}, "method": "One cell of this glass, which learned potentials quenched from the melt and DFT then relaxed. One cell's values scatter about the glass's. Springs kept the hot anions from pairing. So fast a quench leaves more disorder than a real glass has, and the composition may really crystallise or unmix. VASP then calculated the cells in r²SCAN+rVV10 at one k-point, without spin. A cell counts as relaxed if no force is over 0.15 eV/Å. A learned potential proposes how the ions follow a strain or a field, and directions in which it slides are pinned. That can leave one cell's modulus a fifth too high. The moduli are Voigt's averages, an upper bound. Neighbours are counted within 1.32 times the cation's usual distance to its three nearest anions, and their means are over the cations. The mean bond length averages each kind of bond's median. The formation energy is from the elements' crystals and molecules, whose runs had their own cutoff and k-meshes, with no correction. The electrons' responses are plain r²SCAN's. The spectrum is of independent electrons on a finer mesh, with the empty bands raised by HSE06's shift. Tauc's line is fitted where α is 30,000 to 200,000 per cm, and no gap is given where it ends well below the cells' lowest transitions. The index is at 633 nm, from ε∞ in a finite field, with that spectrum's dispersion.", "check_against_measurements": {"summary": "Against measurements on dense films and bulk glasses of oxides and oxynitrides, this method's mean error, and its root-mean-square error in a change, were: density 1% low and 5% (45 cases); Young's modulus 18% low and 21% (29 cases); index 1% high and 3% (34 cases); dielectric constant κ 3% low and 37% (76 cases); Tauc gap 13% low and 23% (31 cases, and 1 with no value). Over amorphous materials of all sorts, they were 1% high and 2% for 50 bond lengths, and 1% high and 13% for 53 coordination numbers. No formation energy or thermal conductivity was compared.", "properties": {"density": {"bar": "met", "least_change_taken_as_resolved": "12%"}, "Young's modulus": {"bar": "missed, with an error in a change of 21% (23% among films), against a bar of 11% and 64% for predicting no change", "least_change_taken_as_resolved": "26%"}, "refractive index": {"bar": "missed, with an error in a change of 4.1% among films, against a bar of 3.5% and 19% for predicting no change", "least_change_taken_as_resolved": "7%"}, "dielectric constant κ": {"bar": "missed, with an error in a change of 37% (45% among films), against a bar of 15% and 90% for predicting no change", "least_change_taken_as_resolved": "45%"}, "Tauc gap": {"bar": "missed, with an error in a change of 23%, against a bar of 9% and 39% for predicting no change", "least_change_taken_as_resolved": "26%"}, "mean bond length": {"bar": "missed, with an error in a change of 2.7% among films, against a bar of 2% and 22% for predicting no change", "least_change_taken_as_resolved": "4%"}, "mean coordination number": {"bar": "missed, with an error in a change of 13% (15% among films), against a bar of 10% and 69% for predicting no change", "least_change_taken_as_resolved": "17%"}}}, "atoms_in_the_cell": {"Al": 23, "N": 7, "O": 52, "Si": 14}, "density_g_per_cm3": 2.85, "youngs_modulus_gpa": 139.143, "mean_coordination": 4.351, "mean_bond_length_angstrom": 1.764, "formation_energy_ev_per_atom": -2.84, "bulk_modulus_gpa": 106.721, "shear_modulus_gpa": 54.238, "failures": [], "structure_from_the_learned_potential": {"cubic_cell_side_angstrom": 10.431, "positions_angstrom": {"Al": [[6.474, 0.651, 0.352], [8.697, 9.317, 4.194], [5.584, 5.595, 9.182], [0.662, 1.561, 6.78], [9.773, 9.049, 7.412], [9.324, 5.448, 3.301], [9.713, 8.828, 1.28], [5.921, 8.874, 5.279], [9.254, 4.047, 5.933], [2.255, 9.35, 0.208], [2.845, 7.75, 4.815], [2.283, 9.297, 7.253], [5.022, 2.982, 9.816], [1.035, 3.58, 1.822], [5.594, 7.984, 0.204], [0.366, 3.48, 9.417], [3.65, 5.199, 3.577], [9.786, 2.236, 3.982], [4.941, 2.393, 4.461], [4.75, 1.197, 7.235], [6.152, 3.984, 6.984], [2.916, 7.029, 9.158], [0.51, 6.475, 0.548]], "N": [[1.045, 2.52, 3.275], [2.466, 5.769, 7.932], [7.816, 6.011, 2.402], [3.614, 1.211, 3.818], [4.277, 8.842, 4.028], [0.172, 7.366, 7.292], [6.396, 3.83, 8.885]], "O": [[0.939, 8.323, 0.859], [6.753, 6.558, 10.252], [2.349, 9.597, 5.433], [9.35, 6.221, 4.888], [4.856, 0.016, 5.858], [3.798, 8.848, 1.068], [6.49, 2.043, 3.843], [6.185, 0.731, 8.161], [7.016, 9.878, 4.303], [2.793, 4.477, 2.13], [6.351, 8.691, 7.045], [3.871, 2.387, 8.658], [0.286, 5.42, 9.381], [3.156, 6.919, 2.942], [5.071, 5.49, 7.361], [5.631, 7.561, 1.997], [9.233, 3.227, 8.602], [2.279, 8.625, 9.009], [5.208, 1.756, 0.506], [2.033, 1.963, 5.807], [1.169, 7.387, 4.693], [9.617, 0.054, 0.74], [9.394, 8.741, 5.667], [0.221, 4.686, 6.83], [3.196, 0.327, 7.811], [6.337, 9.42, 9.892], [10.312, 2.68, 0.587], [4.432, 4.626, 10.339], [3.538, 3.574, 4.333], [0.643, 10.238, 7.336], [2.303, 0.624, 10.309], [8.442, 9.603, 8.338], [8.29, 4.559, 0.179], [2.366, 6.29, 0.264], [6.482, 7.311, 4.555], [5.358, 5.25, 3.255], [8.603, 2.084, 2.367], [4.624, 7.124, 9.428], [9.788, 2.271, 5.88], [3.468, 7.841, 6.714], [7.874, 1.88, 10.31], [9.254, 3.915, 4.118], [5.207, 2.661, 6.262], [3.441, 5.982, 5.208], [7.64, 4.374, 6.367], [9.292, 8.464, 2.869], [1.237, 2.192, 8.422], [0.18, 5.272, 1.913], [7.055, 0.122, 1.886], [8.99, 0.61, 4.026], [1.903, 3.697, 0.067], [9.228, 7.17, 0.427]], "Si": [[7.936, 3.412, 9.497], [3.642, 6.167, 6.797], [2.383, 2.319, 4.263], [0.74, 5.834, 7.807], [7.436, 0.889, 3.283], [6.843, 9.672, 8.209], [9.169, 1.572, 0.952], [6.415, 6.449, 3.215], [3.664, 10.277, 4.722], [10.289, 7.304, 5.572], [4.14, 8.125, 2.514], [8.029, 6.051, 0.749], [2.595, 1.389, 8.94], [2.963, 4.802, 0.573]]}}, "structure_relaxed_by_dft": {"cubic_cell_side_angstrom": 10.424, "positions_angstrom": {"Al": [[6.464, 0.647, 0.353], [8.703, 9.315, 4.196], [5.588, 5.598, 9.174], [0.65, 1.566, 6.781], [9.771, 9.045, 7.415], [9.321, 5.451, 3.301], [9.71, 8.82, 1.274], [5.926, 8.865, 5.282], [9.245, 4.047, 5.918], [2.25, 9.356, 0.207], [2.847, 7.751, 4.819], [2.292, 9.307, 7.247], [5.022, 2.984, 9.82], [1.036, 3.577, 1.819], [5.577, 7.978, 0.202], [0.369, 3.476, 9.413], [3.642, 5.196, 3.575], [9.776, 2.233, 3.976], [4.93, 2.4, 4.458], [4.759, 1.198, 7.227], [6.144, 3.984, 6.979], [2.911, 7.033, 9.147], [0.513, 6.47, 0.556]], "N": [[1.041, 2.496, 3.258], [2.459, 5.756, 7.926], [7.812, 5.999, 2.397], [3.613, 1.213, 3.813], [4.281, 8.835, 4.017], [0.146, 7.352, 7.302], [6.395, 3.827, 8.876]], "O": [[0.943, 8.32, 0.855], [6.748, 6.558, 10.244], [2.356, 9.585, 5.426], [9.325, 6.223, 4.886], [4.861, 0.015, 5.854], [3.799, 8.83, 1.05], [6.48, 2.043, 3.846], [6.187, 0.738, 8.16], [7.018, 9.869, 4.303], [2.794, 4.471, 2.127], [6.349, 8.682, 7.046], [3.874, 2.406, 8.65], [0.286, 5.41, 9.379], [3.146, 6.909, 2.935], [5.064, 5.48, 7.361], [5.621, 7.537, 1.992], [9.232, 3.213, 8.592], [2.272, 8.63, 8.998], [5.193, 1.749, 0.51], [2.017, 1.958, 5.801], [1.179, 7.351, 4.723], [9.614, 0.053, 0.738], [9.401, 8.743, 5.669], [0.217, 4.684, 6.812], [3.206, 0.339, 7.806], [6.333, 9.414, 9.888], [10.3, 2.685, 0.589], [4.437, 4.629, 10.338], [3.518, 3.576, 4.335], [0.649, 10.237, 7.33], [2.307, 0.636, 10.303], [8.444, 9.608, 8.344], [8.297, 4.553, 0.176], [2.362, 6.288, 0.26], [6.48, 7.306, 4.552], [5.354, 5.235, 3.261], [8.587, 2.079, 2.369], [4.618, 7.12, 9.415], [9.77, 2.272, 5.875], [3.461, 7.837, 6.721], [7.862, 1.875, 10.306], [9.256, 3.915, 4.11], [5.198, 2.664, 6.258], [3.462, 5.989, 5.201], [7.634, 4.378, 6.362], [9.306, 8.461, 2.871], [1.239, 2.2, 8.409], [0.179, 5.268, 1.918], [7.038, 0.114, 1.885], [8.989, 0.611, 4.026], [1.907, 3.689, 0.061], [9.227, 7.165, 0.428]], "Si": [[7.935, 3.408, 9.488], [3.637, 6.16, 6.793], [2.373, 2.311, 4.255], [0.734, 5.825, 7.8], [7.427, 0.884, 3.284], [6.841, 9.666, 8.212], [9.16, 1.572, 0.952], [6.414, 6.438, 3.211], [3.674, 10.27, 4.712], [10.273, 7.292, 5.583], [4.134, 8.113, 2.508], [8.024, 6.044, 0.745], [2.599, 1.405, 8.933], [2.964, 4.8, 0.568]]}}, "run_times": ["melt and quench on the learned potential PET-MAD-S 1.6 (with VASP's single points, to correct its pressure), 6 runs (96 to 101 atoms): 6,275 to 7,413 s each on 4 vCPUs (AMD EPYC).", "r²SCAN+rVV10 relaxation in VASP, 6 runs (96 to 101 atoms): 145 to 464 s each on 16 vCPUs (AMD EPYC, Intel Xeon).", "r²SCAN response to a field in VASP, 4 runs (96 to 101 atoms): 623 to 1,029 s each on 16 vCPUs (AMD EPYC).", "r²SCAN+rVV10 force constants in VASP, 4 runs (96 to 101 atoms): 347 to 610 s each on 16 vCPUs (AMD EPYC, Intel Xeon).", "r²SCAN+rVV10 elastic constants in VASP, 6 runs (96 to 101 atoms): 498 to 995 s each on 16 vCPUs (AMD EPYC, Intel Xeon).", "HSE06 levels in VASP, 4 runs (96 to 101 atoms): 78 to 165 s each on 16 vCPUs (AMD EPYC, Intel Xeon).", "r²SCAN optical spectrum in VASP, 4 runs (96 to 101 atoms): 408 to 548 s each on 16 vCPUs (AMD EPYC)."]}